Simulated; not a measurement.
{"material": "amorphous SiO₂/largely crystalline HfO₂ with an oxide layer of 50% Ba and 50% Dy", "family": "dipole layers between amorphous silica and largely crystalline hafnia", "design": {"dopant": "Dy", "codopant": "Ba", "share": 50}, "added_cations_1e14_per_cm2": {"Ba": 3.63, "Dy": 3.63}, "method": "Learned potentials made this structure. NEP89 quenched the two films, and PET-MAD relaxed them, and then, with every mass set to 25 u, melted the middle of the stack at 5000 K, held it at 3200 K for 4.5 ps, cooled it to 1400 K in 9 ps and then to 100 K, and relaxed it. r²SCAN in our DFT code at 500 eV (PAW, Γ point, dipole correction) then relaxed it for up to 12 steps, towards 0.12 eV/Å. Atoms tagged 0 stayed where the potentials put them, and those tagged 2 moved as one body. The undoped stacks' and crystalline oxides' values were calculated beforehand in our DFT code, with the same PAW files. A threshold shift is the vacuum step of a blank, which is the same stack with a layer of HfO₂, less this stack's. The learned potential is poor for open 4f shells, so it melted Y in place of Dy, and only the DFT relaxation tells the two apart. There Dy is trivalent, with its 4f electrons held in the core, so their levels are left out of the gap.", "check_against_measurements": "This method missed its check: for six elements, differences between mean shifts were 0.32 V off, where 0.25 was allowed and predicting no change gives 0.44. That supports a large change's direction, and not its size. The other quantities are unchecked. No measured shift was compared for Ba. Measured with Dy alone, in other stacks: about −0.25 V from a 1 nm cap, of which an unknown share reached the interface (Van Elshocht et al., Journal of Vacuum Science and Technology B 27, 209, 2009).", "limits": "There is no silicon channel, gate metal or fixed charge, and the layer was put at the interface by hand. The potentials have no explicit long-range electrostatics. PET-MAD's energies favour large dipoles more than r²SCAN's do, so it probably exaggerates differences between layers. The slab's free faces can set its gap. The melt's height is fixed by an assumed volume for each oxide, which the added thickness mostly repeats.", "note": "This is one small glass. Its step scatters from glass to glass by 0.6 to 1.2 V, depending on the layer, so only the mean of many is a prediction. A state's shares are as our DFT code divides it among the atoms, and another division would give other shares.", "caution": "Some of these results are doubtful; see the notes after them.", "zero_of_the_shifts": "The blank only adds HfO₂ to HfO₂, which should shift nothing, yet its vacuum step lies 0.26 ± 0.05 V from that of the stack with no layer, for an unknown cause. So the zero of these shifts is unsure by about that much, and those from the blank were mostly more negative than the measured ones.", "threshold_shift_of_all_cells_V": {"mean": -0.98, "standard_error": 0.08, "cells": 128, "mean_from_the_stack_with_no_layer": -0.715}, "r2SCAN": {"vacuum_step_hafnia_less_silica_eV": -0.769, "slab_gap_eV": 4.5, "highest_filled_state_shares": {"O": 0.95, "Si": 0.0, "Hf": 0.05, "Ba": 0.0, "Dy": 0.0}, "lowest_empty_state_shares": {"O": 0.45, "Si": 0.0, "Hf": 0.51, "Ba": 0.02, "Dy": 0.01}, "threshold_shift_V": -0.6, "largest_force_left_eV_per_angstrom": 0.252, "dopants": {"Ba": {"effective_coordination_number": 5.55, "oxygen_bond_angstrom": 2.757, "share_of_its_oxygens_on_Si": 0.39, "share_of_its_oxygens_on_Hf": 0.65}, "Dy": {"effective_coordination_number": 5.42, "oxygen_bond_angstrom": 2.237, "share_of_its_oxygens_on_Si": 0.36, "share_of_its_oxygens_on_Hf": 0.64}}, "Si_O_Si_bridges": 44, "oxygens_on_one_Si": 8, "O_O_bonds": 0}, "structure_from_the_learned_potentials": {"cell_angstrom": [10.5, 10.5, 30.0], "elements": "O O Si O O O O Si Si O O Si O O O Si O O Si Si Si O O Si O O O Si O O Si Si O O O O O Si Si O O O Si Si O O Si O O Si O O O O O O O O O Si O Si Si O O O O Si Si O O Si Hf O O O Hf Hf O O O Hf O Hf O Hf Hf O O Hf Hf O O O O Hf O O O O Hf Hf O Hf Hf O O O O O O O O O Hf Hf Hf Hf O O O O O Hf O O Hf O O O O Hf O O O Hf Hf O O O Hf O O O O Ba O Ba Dy Ba O O O O O Dy O O O Dy Ba Dy", "tags": "100010111010110001101101111100110011101101010001000101011110010100001000112212121111212222222122211212122112112211121222122111111112122211221221111111111111111111", "positions_angstrom": [[8.479, 5.427, 12.194], [0.514, 7.755, 8.295], [7.578, 5.099, 6.334], [5.448, 2.96, 7.688], [10.402, 9.56, 10.834], [6.96, 9.418, 6.117], [8.009, 7.776, 11.26], [7.477, 4.335, 12.863], [2.653, 0.525, 9.714], [1.35, 4.02, 5.749], [1.462, 9.524, 12.944], [0.034, 3.964, 6.734], [1.248, 1.246, 10.014], [7.776, 0.582, 13.384], [3.249, 5.728, 5.98], [6.077, 6.374, 8.588], [7.47, 6.648, 5.76], [9.638, 6.173, 9.82], [10.271, 0.595, 10.344], [3.808, 7.034, 6.744], [4.642, 4.068, 11.474], [5.946, 4.466, 12.329], [5.039, 7.69, 5.915], [8.288, 1.377, 12.086], [10.459, 7.26, 12.022], [7.93, 0.45, 10.794], [3.926, 2.696, 12.086], [6.391, 7.767, 11.146], [6.71, 7.757, 8.021], [0.316, 5.029, 7.925], [6.53, 0.122, 10.049], [4.404, 1.144, 11.924], [4.504, 6.445, 8.118], [2.979, 3.756, 7.821], [7.888, 2.9, 12.244], [3.319, 0.145, 11.156], [7.511, 4.488, 14.478], [4.164, 3.02, 8.645], [9.142, 6.614, 11.292], [9.9, 1.447, 11.725], [4.05, 3.232, 5.497], [1.69, 6.041, 10.125], [5.555, 2.891, 6.082], [0.144, 8.87, 12.334], [9.461, 0.794, 8.928], [3.743, 1.508, 9.053], [9.966, 0.881, 7.398], [5.657, 1.195, 10.916], [0.534, 10.145, 7.086], [2.902, 4.169, 6.23], [2.411, 9.718, 8.825], [6.086, 6.456, 10.193], [6.595, 4.036, 5.57], [3.667, 5.292, 11.627], [0.008, 2.388, 7.122], [9.986, 0.752, 14.781], [5.606, 7.773, 12.531], [5.975, 9.146, 10.352], [2.412, 6.93, 12.835], [0.559, 6.25, 8.936], [9.084, 4.483, 6.168], [8.824, 10.23, 14.338], [1.488, 8.949, 7.739], [4.784, 3.807, 9.897], [8.576, 0.774, 6.588], [6.12, 1.372, 5.906], [6.996, 5.216, 7.869], [7.029, 0.372, 6.843], [2.092, 5.745, 11.731], [2.605, 8.134, 6.854], [6.599, 0.377, 8.467], [6.583, 7.89, 6.396], [6.639, 1.988, 19.189], [5.556, 8.82, 17.416], [6.487, 5.581, 24.495], [1.568, 0.333, 22.689], [3.61, 3.811, 20.278], [2.679, 9.08, 22.971], [8.016, 7.335, 18.394], [9.344, 3.831, 22.49], [7.678, 3.794, 18.745], [7.544, 3.765, 16.432], [8.201, 9.209, 20.685], [0.872, 3.665, 17.506], [4.044, 2.083, 24.459], [4.422, 4.437, 17.129], [0.092, 0.329, 24.076], [4.098, 0.334, 22.495], [9.293, 2.082, 24.45], [2.682, 2.082, 22.98], [7.928, 5.58, 22.967], [9.291, 5.585, 24.446], [6.488, 9.076, 24.496], [2.083, 9.298, 16.705], [1.235, 2.081, 24.503], [5.343, 0.327, 24.08], [4.095, 3.83, 22.496], [5.63, 2.801, 17.575], [8.054, 0.357, 18.573], [6.814, 3.828, 22.688], [6.955, 8.986, 18.926], [5.342, 7.328, 24.073], [0.231, 4.848, 18.975], [5.342, 3.829, 24.081], [7.93, 2.08, 22.973], [9.449, 3.401, 16.761], [2.785, 5.597, 20.888], [1.565, 3.831, 22.69], [5.134, 2.431, 20.354], [4.944, 5.171, 19.416], [9.342, 7.329, 22.484], [6.815, 0.329, 22.686], [10.281, 1.906, 19.211], [8.077, 5.534, 20.753], [1.603, 0.121, 18.02], [0.09, 3.83, 24.079], [9.358, 0.351, 20.261], [2.678, 5.582, 22.973], [1.234, 5.583, 24.497], [9.346, 0.334, 22.488], [3.194, 9.108, 20.844], [4.093, 7.328, 22.489], [6.487, 2.077, 24.499], [4.018, 0.482, 20.413], [2.693, 2.055, 20.866], [0.293, 9.763, 19.313], [3.711, 8.138, 16.876], [1.084, 1.648, 16.874], [5.82, 0.078, 19.693], [8.035, 1.961, 20.798], [6.348, 5.378, 17.048], [0.09, 7.33, 24.071], [2.994, 7.486, 18.662], [1.561, 7.331, 22.679], [4.045, 9.078, 24.446], [7.928, 9.079, 22.965], [6.916, 5.808, 19.141], [5.883, 7.538, 19.913], [6.812, 7.33, 22.678], [1.236, 9.077, 24.496], [3.946, 7.22, 20.306], [9.294, 9.081, 24.441], [4.043, 5.583, 24.451], [4.303, 8.628, 14.99], [8.079, 9.665, 15.637], [10.403, 7.246, 19.979], [3.392, 0.52, 18.537], [5.21, 0.757, 15.791], [3.585, 8.791, 13.01], [1.37, 1.962, 13.656], [9.389, 9.068, 13.365], [7.434, 1.883, 16.046], [2.878, 3.755, 18.354], [3.768, 6.224, 16.252], [4.443, 0.46, 13.348], [2.691, 5.271, 14.509], [1.286, 4.594, 15.877], [1.442, 4.557, 12.625], [3.984, 3.671, 15.383], [9.394, 3.732, 20.215], [6.734, 7.448, 15.098], [9.28, 1.15, 16.818]]}, "structure_after_r2SCAN": {"cell_angstrom": [10.5, 10.5, 30.0], "elements": "O O Si O O O O Si Si O O Si O O O Si O O Si Si Si O O Si O O O Si O O Si Si O O O O O Si Si O O O Si Si O O Si O O Si O O O O O O O O O Si O Si Si O O O O Si Si O O Si Hf O O O Hf Hf O O O Hf O Hf O Hf Hf O O Hf Hf O O O O Hf O O O O Hf Hf O Hf Hf O O O O O O O O O Hf Hf Hf Hf O O O O O Hf O O Hf O O O O Hf O O O Hf Hf O O O Hf O O O O Ba O Ba Dy Ba O O O O O Dy O O O Dy Ba Dy", "tags": "100010111010110001101101111100110011101101010001000101011110010100001000112212121111212222222122211212122112112211121222122111111112122211221221111111111111111111", "positions_angstrom": [[8.454, 5.418, 12.108], [0.514, 7.755, 8.295], [7.578, 5.099, 6.334], [5.448, 2.96, 7.688], [10.265, 9.622, 10.909], [6.96, 9.418, 6.117], [8.018, 7.812, 11.257], [7.431, 4.438, 12.899], [2.637, 0.535, 9.703], [1.35, 4.02, 5.749], [1.444, 9.559, 12.904], [0.034, 3.964, 6.734], [1.229, 1.236, 10.012], [7.734, 0.408, 13.199], [3.249, 5.728, 5.98], [6.077, 6.374, 8.588], [7.47, 6.648, 5.76], [9.633, 6.186, 9.804], [10.23, 0.642, 10.367], [3.808, 7.034, 6.744], [4.603, 4.08, 11.459], [5.941, 4.404, 12.267], [5.039, 7.69, 5.915], [8.29, 1.466, 12.122], [10.422, 7.288, 12.019], [7.904, 0.741, 10.72], [3.837, 2.728, 12.044], [6.406, 7.815, 11.125], [6.71, 7.757, 8.021], [0.316, 5.029, 7.925], [6.53, 0.218, 10.06], [4.347, 1.184, 11.915], [4.504, 6.445, 8.118], [2.979, 3.756, 7.821], [7.943, 2.93, 12.622], [3.304, 0.143, 11.136], [7.352, 4.863, 14.457], [4.164, 3.02, 8.645], [9.131, 6.633, 11.27], [9.893, 1.556, 11.713], [4.05, 3.232, 5.497], [1.701, 6.07, 10.087], [5.555, 2.891, 6.082], [0.104, 8.89, 12.372], [9.461, 0.794, 8.928], [3.743, 1.508, 9.053], [9.966, 0.881, 7.398], [5.601, 1.247, 10.919], [0.534, 10.145, 7.086], [2.902, 4.169, 6.23], [2.411, 9.718, 8.825], [6.098, 6.495, 10.184], [6.595, 4.036, 5.57], [3.668, 5.336, 11.538], [0.008, 2.388, 7.122], [9.812, 0.97, 14.638], [5.588, 7.804, 12.485], [6.038, 9.224, 10.372], [2.371, 6.987, 12.747], [0.559, 6.25, 8.936], [9.084, 4.483, 6.168], [8.78, 10.282, 14.293], [1.488, 8.949, 7.739], [4.782, 3.812, 9.883], [8.576, 0.774, 6.588], [6.12, 1.372, 5.906], [6.996, 5.216, 7.869], [7.029, 0.372, 6.843], [2.113, 5.773, 11.679], [2.605, 8.134, 6.854], [6.599, 0.377, 8.467], [6.583, 7.89, 6.396], [6.202, 2.493, 19.138], [5.178, 9.335, 17.304], [6.008, 6.202, 24.352], [1.088, 0.954, 22.546], [3.127, 4.417, 20.158], [2.2, 9.7, 22.827], [7.511, 7.852, 18.271], [8.865, 4.452, 22.347], [7.165, 4.342, 18.697], [7.148, 4.045, 16.361], [7.757, 9.775, 20.569], [0.421, 3.91, 17.572], [3.565, 2.704, 24.316], [4.017, 4.797, 17.035], [-0.387, 0.95, 23.933], [3.618, 0.954, 22.352], [8.814, 2.703, 24.307], [2.202, 2.703, 22.836], [7.449, 6.201, 22.824], [8.812, 6.206, 24.303], [6.009, 9.696, 24.352], [2.075, 9.816, 16.189], [0.756, 2.702, 24.36], [4.864, 0.948, 23.936], [3.616, 4.45, 22.352], [5.34, 3.166, 17.382], [7.591, 0.936, 18.467], [6.335, 4.449, 22.545], [6.498, 9.516, 18.889], [4.863, 7.948, 23.93], [-0.181, 5.329, 18.854], [4.863, 4.449, 23.937], [7.451, 2.7, 22.829], [8.962, 3.593, 16.929], [2.314, 6.247, 20.712], [1.086, 4.451, 22.546], [4.641, 3.014, 20.192], [4.436, 5.689, 19.164], [8.863, 7.95, 22.34], [6.336, 0.95, 22.542], [9.941, 2.511, 19.344], [7.576, 6.15, 20.609], [1.333, 0.238, 17.756], [-0.389, 4.451, 23.935], [8.967, 0.948, 20.108], [2.199, 6.203, 22.83], [0.755, 6.204, 24.354], [8.867, 0.955, 22.345], [2.644, 9.747, 20.72], [3.614, 7.949, 22.346], [6.008, 2.698, 24.356], [3.516, 1.116, 20.27], [2.215, 2.675, 20.741], [-0.303, 10.278, 18.907], [3.453, 8.477, 16.661], [0.636, 1.853, 16.916], [5.334, 0.611, 19.608], [7.582, 2.514, 20.677], [5.92, 5.764, 16.862], [-0.39, 7.951, 23.927], [2.474, 8.375, 18.49], [1.082, 7.952, 22.535], [3.566, 9.699, 24.302], [7.449, 9.7, 22.822], [6.408, 6.322, 18.981], [5.342, 8.071, 19.783], [6.333, 7.95, 22.534], [0.757, 9.698, 24.352], [3.387, 7.906, 20.156], [8.815, 9.702, 24.297], [3.564, 6.204, 24.307], [4.247, 8.587, 14.844], [8.023, 9.884, 15.653], [9.832, 7.776, 19.827], [2.922, 1.053, 18.403], [4.877, 1.068, 15.776], [3.567, 8.824, 12.883], [1.336, 2.067, 13.673], [9.447, 9.013, 13.539], [7.103, 2.224, 15.714], [2.461, 4.128, 18.247], [3.132, 6.504, 16.348], [4.371, 0.508, 13.339], [2.125, 5.525, 14.567], [0.698, 4.7, 15.829], [1.38, 4.633, 12.561], [3.526, 4.01, 15.301], [8.898, 4.322, 20.109], [6.675, 7.664, 15.037], [8.887, 1.382, 16.642]]}, "notes_on_the_results": {"known_limit": "Where our DFT code holds a lanthanide's 4f shell in the core, it uses pslibrary's PAW files with an added f projector. That projector was set by agreement with VASP, so a repeat in VASP isn't wholly independent. "}, "run_times": ["melt and quench of 2 cells with the learned potential PET-MAD, 64 runs (162 atoms): 2,044 to 5,319 s each on 4 vCPUs (AMD EPYC, Intel Xeon).", "r²SCAN relaxation in our DFT code, 128 runs (162 atoms): 120 to 1,355 s each on 16 vCPUs (AMD EPYC, Intel Xeon).", "HSE06 single point in our DFT code, 4 runs (162 atoms): 487 to 841 s each on 16 vCPUs (AMD EPYC)."]}